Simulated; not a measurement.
{"formula": "W3MnB4", "space_group": "Pmm2", "property": "electric field gradients and quadrupole couplings", "method": {"name": "r²SCAN", "program": "dft", "known_error": "In our tests on 74 crystals, none a known magnet or with a U, 83 quadrupole couplings lay typically 10% from the measured ones, but small ones can be far off, and in four salts with nearly degenerate d orbitals Fe's Mössbauer splittings were mostly 1.6 to 3 times too large."}, "notes": ["The gradients are for atoms at rest. Vzz is the tensor's principal value of largest size. A coupling is the size of eQVzz/h, for the isotope's tabulated quadrupole moment Q (Stone, IAEA, INDC(NDS)-0833, 2021). A site's number counts its element's sites in the structure's order.", "Spin–orbit coupling is left out, which can move the gradients at and beside W. In our tests it moved some heavy elements' by next to nothing, and Bi's in Bi₂Se₃ by over half.", "We haven't compared a gradient at W1, W2 and W3 with measurement, so the known error doesn't cover it.", "The gradients are those of the magnetic state, whose order, uneven filling of the orbitals or slight distortion can give a site a gradient or an asymmetry that the structure's symmetry forbids. Where it makes a site's atoms differ, the largest is given. An NQR line leaves out the hyperfine field of that order, which would split it.", "The remaining notes are on the crystal's structure and ground state.", "r²SCAN can give a metal moments that are too large, or that the real one lacks, and can choose the wrong order."], "caution": "Some of these results are doubtful; see the notes after them.", "structure": {"cell": {"a": 3.068, "b": 3.138, "c": 8.272}, "sites": [["W", "1a", 0, 0, 0], ["W", "1b", 0, 0.5, 0.4893], ["W", "1c", 0.5, 0, 0.7022], ["Mn", "1d", 0.5, 0.5, 0.2102], ["B", "1a", 0, 0, 0.2773], ["B", "1b", 0, 0.5, 0.7913], ["B", "1c", 0.5, 0, 0.4005], ["B", "1d", 0.5, 0.5, 0.9181]], "relaxed_in": "r²SCAN", "starting_structure": "a calculated one from the Materials Project"}, "values": {"sites": {"W1": {"Vzz_1e21_V_per_m2": -12.2, "asymmetry": 0.37}, "W2": {"Vzz_1e21_V_per_m2": 4.73, "asymmetry": 0.29}, "W3": {"Vzz_1e21_V_per_m2": 4.7, "asymmetry": 0.29}, "Mn": {"Vzz_1e21_V_per_m2": -1.42, "asymmetry": 0.06, "isotope": "55Mn", "quadrupole_coupling_size_MHz": 11.3, "highest_NQR_line_MHz": 3.4}, "B1": {"Vzz_1e21_V_per_m2": -0.32, "asymmetry": 0.59, "Vzz_axis": "along c", "isotope": "11B", "quadrupole_coupling_size_MHz": 0.312, "highest_NQR_line_MHz": 0.165}, "B2": {"Vzz_1e21_V_per_m2": -0.38, "asymmetry": 0.04, "Vzz_axis": "along b", "isotope": "11B", "quadrupole_coupling_size_MHz": 0.373, "highest_NQR_line_MHz": 0.186}, "B3": {"Vzz_1e21_V_per_m2": 0.28, "asymmetry": 0.92, "Vzz_axis": "along c", "isotope": "11B", "quadrupole_coupling_size_MHz": 0.276, "highest_NQR_line_MHz": 0.156}, "B4": {"Vzz_1e21_V_per_m2": 0.33, "asymmetry": 0.95, "Vzz_axis": "along c", "isotope": "11B", "quadrupole_coupling_size_MHz": 0.321, "highest_NQR_line_MHz": 0.183}}}, "ground_state": {"method": "r²SCAN", "program": "dft", "energy_above_hull_meV_per_atom": 5, "magnetic_order": "ferromagnetic"}, "notes_on_the_results": {"notes": ["By Löwdin's projections, B1's p orbital along the axis of Vzz holds 0.96 electrons, and the two across it 0.90 each on average; B2's p orbital along the axis of Vzz holds 0.94 electrons, and the two across it 0.87 each on average; B4's p orbital along the axis of Vzz holds 0.90 electrons, and the two across it 0.90 each on average. These counts move charge from anions to cations, so they compare only between sites with like neighbours, and to about 0.03 electron. In our tests an imbalance of under 0.2 electron followed the gradient poorly.", "At W1, W2, W3 and Mn, a coarser mesh of k-points may change the gradient by up to a quarter, or by 0.04 × 10²¹ V/m² where it is small.", "Where the asymmetry is near 1, Vzz's sign and axis say little."]}, "run_times": {"this_property": ["r²SCAN single point with electric field gradients, 2 runs (8 atoms, spin-polarised): 78 s (2,400 k-points) and 2.2 min (4,788 k-points) on 16 vCPUs.", "r²SCAN single point (8 atoms, 1,024 k-points, spin-polarised): 46 s on 16 vCPUs (AMD EPYC).", "Together these used 68 vCPU-minutes."]}}